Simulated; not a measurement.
{"formula": "FeTaO4", "space_group": "P2/c", "property": "band gap", "method": {"name": "HSE06, without phonons or spin–orbit coupling, but for the values that name the coupling", "program": "dft", "known_error": "In our tests on 44 magnetic insulators of 3d metals, HSE06 missed the measured gap, mostly an edge of absorption, by 0.7 eV on average, and was usually too wide."}, "notes": ["Whether the gap is direct is judged in the zone of the magnetic cell, which is twice as large as the crystal's primitive cell and folds its bands.", "Excitations within a partly filled d shell can absorb light far below this gap.", "That is with the moments along c, and is only an estimate, since a magnet's band edges may be other states in the two methods.", "The remaining notes are on the crystal's structure and ground state.", "r²SCAN+U can choose the wrong magnetic order, or give one to a crystal that really has none."], "values": {"band_gap_eV": 3.64, "gap_type": "indirect", "least_direct_gap_eV": 3.67, "band_gap_with_spin_orbit_eV": 3.63, "sizes_of_the_largest_moments_within_atomic_spheres_μB": {"Fe": 4.06, "O": 0.15}}, "measured": ["Measured on FeTaO4 (P42/mnm): ordered moment 2.96 μB (for Fe, 77 K)."], "structure": {"cell": {"a": 4.654, "b": 5.629, "c": 5.013, "beta": 90.14}, "sites": [["Fe", "2e", 0, 0.165, 0.25], ["Ta", "2f", 0.5, 0.6782, 0.25], ["O", "4g", 0.2316, 0.1159, 0.9153], ["O", "4g", 0.2755, 0.3873, 0.4228]], "relaxed_in": "r²SCAN+U (U = 2.5 eV on Fe)", "starting_structure": "a calculated one from the Alexandria database"}, "ground_state": {"method": "r²SCAN+U", "program": "dft", "energy_above_hull_meV_per_atom": 0, "band_gap_eV": 2.63, "band_gap_with_spin_orbit_eV": 2.63, "magnetic_order": "antiferromagnetic"}, "notes_on_the_results": {"notes": ["The gap with spin–orbit coupling is HSE06's, less the 0.01 eV that the coupling takes from the gap in r²SCAN+U on this structure."]}, "run_times": {"this_property": ["HSE06 single point with band energies (24 atoms, 36 k-points, bands at 11 k-points, spin-polarised): 81 s on 16 vCPUs (AMD EPYC)."]}}